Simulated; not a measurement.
{"formula": "Y3MgRh2", "space_group": "Ibam", "property": "orbital make-up of the electronic states", "method": {"name": "r²SCAN, with Löwdin's projections of the states", "program": "our DFT code", "known_error": "In our tests on 61 crystals, our DFT code and VASP agreed within 0.05 eV on a centre and 1 point on a share nine times in ten, but another choice of orbitals often changes a share by 10 to 60% of itself, and typically moves a centre by 0.1 eV, or by 0.3 for an early metal's d and 0.7 for a metal's p."}, "notes": ["Our DFT code projects the states on free atoms' orbitals, made orthogonal by Löwdin's method, and our own script averages over energy, so counts and shares are approximate.", "A shell's centre is the mean energy of the middle 80% of its filled states, over all its element's atoms, and its marks are the means around their 10% and 90% points. Its count includes its share of the bonds, so a formally empty shell has one too.", "Energies are from the Fermi level, and states are counted down to −12 eV, or −17 for Y 4d. A shell may have gaps between its marks, so its centre is a mean and needn't be a level. Weight in a distant band can pull a mark far out, and the centre too.", "Densities of states are of both spins, and are converged to about 5%, except beside narrow peaks and in dips. Those at the Fermi level are averaged over about 0.1 eV, so beside a steep edge they take in its tail.", "The rest of the states lies in shells that aren't named, such as most elements' outer s, or in no orbital, as between the atoms. Most metals' empty p shells aren't projected on, so their neighbours' counts and shares take in part of that weight.", "The d shell of Y is wide enough to take in part of the neighbours' states, so its weight in the filled states and at the Fermi level can be too high."], "values": {"filled_shells": {"Y 4d": {"electrons_per_atom": 2.0, "centre_eV": -2.06, "lower_mark_eV": -3.2, "upper_mark_eV": -0.4}, "Rh 4d": {"electrons_per_atom": 8.6, "centre_eV": -2.58, "lower_mark_eV": -3.1, "upper_mark_eV": -2.1}}, "states_at_the_fermi_level_per_eV_per_atom": 0.46, "mean_states_per_eV_per_atom_in_ranges_from_the_fermi_level": {"−1.5 to 0 eV": 0.49, "−0.3 to 0 eV": 0.45, "0 to 0.3 eV": 0.62, "0 to 1.5 eV": 0.76}, "shares_at_the_fermi_level_percent": {"Y 4d": 60, "Rh 4d": 9, "the rest": 31}, "states_at_the_fermi_level_per_eV_per_atom_of_its_element": {"Y 4d": 0.54, "Rh 4d": 0.13}}, "structure": {"cell": {"a": 6.529, "b": 13.095, "c": 7.037}, "sites": [["Y", "4a", 0, 0, 0.25], ["Y", "8g", 0, 0.2798, 0.25], ["Mg", "4d", 0.5, 0, 0], ["Rh", "8j", 0.2072, 0.1374, 0]], "relaxed_in": "r²SCAN", "starting_structure": "a calculated one from the Alexandria database"}, "ground_state": {"method": "r²SCAN", "program": "our DFT code", "energy_above_hull_meV_per_atom": 88, "magnetic_order": "none"}, "notes_on_the_results": {"notes": ["Within 1.5 eV of the Fermi level the density of states, per eV and atom and averaged over about 0.1 eV, is highest (0.98) at +1.15 eV. It stays above half of that from +0.03 to +1.48 eV. Within 1.5 eV of the Fermi level it is lowest (0.35) at −0.45 eV."]}, "run_times": {"this_property": ["Our DFT code, r²SCAN single point with density of states (12 atoms, 6×6×6 k-mesh, 11×11×11 k-mesh for the density of states): 55 s on 16 vCPUs (Intel Xeon)."]}}